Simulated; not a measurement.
{"formula": "Li6AuCd5", "space_group": "Immm", "property": "optical response and colour of a metal", "method": {"name": "r²SCAN", "program": "dft", "known_error": "In our tests on 21 metals, its reflectance near 633 nm missed the measured one by 4 percentage points in the median, but by 19 to 28 in copper, TiN and AuAl₂, and in an earlier test by 38 in VN."}, "notes": ["The spectrum is that of independent particles, without local fields or spin–orbit coupling. The free electrons' damping isn't calculated, but taken as 0.1 eV. The transitions between bands are smeared by 0.1 eV, and their lifetimes, which would smooth peaks and dips, are left out.", "A reflectance is a flat surface's at normal incidence, and the colour is that of its mirror reflection in daylight. They and ε are means over polarisations. The film is free-standing and has that mean ε, and the sunlight is AM1.5G. The sphere is far smaller than the wavelength, and a value for a range is a mean over photon energy.", "The lowest plasmon is taken as the first energy at which ε₁ rises through zero with an ε₂ under 2, or under 5 if that zero is sharp. The strongest peak of energy loss can lie far higher. Over 8 eV ε₁ often grazes zero, so the plasmon can be many eV wide, and another zero could have counted. Its energy hasn't been tested against measurement."], "structure": {"cell": {"a": 4.576, "b": 6.561, "c": 13.743}, "sites": [["Li", "4g", 0, 0.2296, 0], ["Li", "8l", 0, 0.2604, 0.34], ["Au", "2b", 0, 0.5, 0.5], ["Cd", "2c", 0.5, 0.5, 0], ["Cd", "4i", 0, 0, 0.1723], ["Cd", "4j", 0.5, 0, 0.3352]], "relaxed_in": "r²SCAN", "starting_structure": "a calculated one from the Alexandria database"}, "values": {"unscreened_plasma_energy_of_free_electrons_eV": 7.16, "least_unscreened_plasma_energy_over_polarisations_eV": 7.02, "polarisation_of_plasmon_and_onset": "none, as they are those of the mean ε", "lowest_plasmon_eV": 8.46, "interband_onset_eV": null, "reflectance_percent": {"450 nm": 83, "550 nm": 80, "633 nm": 81, "650 nm": 81}, "permittivity_at_633_nm": {"ε1": -21, "ε2": 13}, "interband_ε2": {"0.5 eV": 54, "0.75 eV": 29, "1 eV": 25, "1.25 eV": 24, "1.5 eV": 20, "2 eV": 12, "3 eV": 3.5, "5 eV": 1.4}, "plasmonic_quality_−ε1/ε2_at_633_nm": 1.7, "colour_CIELAB": {"L*": 92, "a*": 1, "b*": -1, "C*": 2}, "sunlight_absorbed_by_an_opaque_piece_percent": 16, "daylight_through_a_10_nm_film_percent": 27, "width_of_hyperbolic_range_eV": 0.0, "absorption_of_a_small_sphere_in_water_um2_per_um3": {"400 to 700 nm": 11, "700 to 1350 nm": 2.3}, "mean_interband_ε2_from_800_to_2500_nm": 27}, "ground_state": {"method": "r²SCAN", "program": "dft", "energy_above_hull_meV_per_atom": 24, "magnetic_order": "none"}, "notes_on_the_results": {"notes": ["The free electrons' plasma energy is 7.16 eV (7.3 along a, 7.2 along b and 7.0 along c). With the transitions between bands, the lowest plasmon lies at 8.46 eV, where the mean ε₁ rises through zero and ε₂, with the free electrons' part, is 0.77.", "Up to 8 eV, the mean ε₂ of the transitions between bands has a local peak of 2.1 at 6.0 eV. It is already over 1 at 0.3 eV, the lowest energy that is looked at, so no onset is given. A clear window, in which it stays under 1 just above the plasmon, is looked for only where the plasmon lies under 5 eV.", "Between 0.5 and 5 eV, a small sphere of it in water absorbs with its most prominent peak at 4.33 eV, where its cross-section for each volume is 303 μm² per μm³ and ε is −3.5 + 1.5i. The sphere's plasmon needs ε₁ near −3.5 and a small ε₂.", "The remaining notes are on the crystal's structure and ground state.", "The crystal's relaxation began in space group C2/m with 12 atoms in the primitive cell, and ended within 0.03 Å of the higher symmetry of space group Immm."]}, "run_times": {"this_property": ["r²SCAN single point with independent-particle optics (12 atoms, 320 k-points, 133 bands, k·p interpolation between the k-points): 80 s on 16 vCPUs (Intel Xeon)."]}}